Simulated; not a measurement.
{"material": "amorphous Zn₅₃Si₂₀Sn₁₅In₁₂ oxide", "family": "amorphous oxide semiconductors", "design": {"base": "Zn", "second": "Si", "second_percent": 20, "third": "In", "third_percent": 12, "fourth": "Sn", "fourth_percent": 15}, "nominal_atomic_percent": {"In": 4.98, "O": 58.51, "Si": 8.3, "Sn": 6.22, "Zn": 21.99}, "method": "One cell of this glass, which learned potentials quenched from the melt and DFT then relaxed. One cell's values scatter about the glass's. Springs kept the hot anions from pairing. So fast a quench leaves more disorder than a real glass has, and the composition may really crystallise or unmix. VASP then calculated the cells in r²SCAN+rVV10 at one k-point, without spin. A cell counts as relaxed if no force is over 0.15 eV/Å. A learned potential proposes how the ions follow a strain or a field, and directions in which it slides are pinned. That can leave one cell's modulus a fifth too high. The moduli are Voigt's averages, an upper bound. Neighbours are counted within 1.32 times the cation's usual distance to its three nearest anions, and their means are over the cations. The mean bond length averages each kind of bond's median. The formation energy is from the elements' crystals and molecules, whose runs had their own cutoff and k-meshes, with no correction. The electrons' responses are plain r²SCAN's. ε∞ is from our DFT code, by perturbation theory on a 3×3×3 mesh, with the cells as VASP had relaxed them. The ions' part of κ is VASP's, with Born charges from a finite field at one k-point. The spectrum is VASP's, of independent electrons on a 3×3×3 mesh, with the empty bands raised by HSE06's shift. Tauc's line is fitted where α is 30,000 to 200,000 per cm, and no gap is given where it ends well below the cells' lowest transitions. The index is at 633 nm, from our DFT code's ε∞, with that spectrum's dispersion.", "check_against_measurements": {"summary": "Against measurements on dense films and bulk glasses of oxides and oxynitrides, this method's mean error, and its root-mean-square error in a change, were: density 1% low and 5% (45 cases); Young's modulus 18% low and 21% (29 cases); index 1% high and 3% (34 cases); dielectric constant κ 3% low and 37% (76 cases); Tauc gap 13% low and 23% (31 cases, and 1 with no value). Over amorphous materials of all sorts, they were 1% high and 2% for 50 bond lengths, and 1% high and 13% for 53 coordination numbers. No formation energy or thermal conductivity was compared. Those cases had ε∞ from VASP's finite field at one k-point, so the index and κ with our DFT code's ε∞ haven't been compared with measurements.", "properties": {"density": {"bar": "met", "least_change_taken_as_resolved": "12%"}, "Young's modulus": {"bar": "missed, with an error in a change of 21% (23% among films), against a bar of 11% and 64% for predicting no change", "least_change_taken_as_resolved": "26%"}, "refractive index": {"bar": "missed, with an error in a change of 4.1% among films, against a bar of 3.5% and 19% for predicting no change", "least_change_taken_as_resolved": "7%"}, "dielectric constant κ": {"bar": "missed, with an error in a change of 37% (45% among films), against a bar of 15% and 90% for predicting no change", "least_change_taken_as_resolved": "57%"}, "mean bond length": {"bar": "missed, with an error in a change of 2.7% among films, against a bar of 2% and 22% for predicting no change", "least_change_taken_as_resolved": "4%"}, "mean coordination number": {"bar": "missed, with an error in a change of 13% (15% among films), against a bar of 10% and 69% for predicting no change", "least_change_taken_as_resolved": "17%"}}}, "atoms_in_the_cell": {"In": 6, "O": 59, "Si": 8, "Sn": 6, "Zn": 22}, "density_g_per_cm3": 5.485, "youngs_modulus_gpa": 97.661, "mean_coordination": 4.786, "mean_bond_length_angstrom": 1.989, "formation_energy_ev_per_atom": -1.977, "static_dielectric_constant": 12.792, "refractive_index": 1.992, "bulk_modulus_gpa": 113.498, "shear_modulus_gpa": 35.995, "electronic_dielectric_constant": 3.811, "hse06_gap_between_levels_at_gamma_ev": 2.436, "failures": [], "structure_from_the_learned_potential": {"cubic_cell_side_angstrom": 10.682, "positions_angstrom": {"In": [[0.316, 7.417, 6.879], [5.361, 2.566, 2.599], [7.52, 4.172, 10.431], [1.874, 1.709, 3.224], [10.585, 6.789, 10.198], [7.594, 2.152, 7.317]], "O": [[3.041, 1.047, 4.907], [5.985, 4.367, 3.522], [0.178, 0.396, 4.006], [9.471, 4.962, 9.995], [3.498, 2.997, 10.138], [0.731, 1.148, 6.588], [9.111, 3.965, 7.575], [1.544, 3.792, 3.813], [0.537, 3.18, 8.981], [6.402, 0.947, 8.969], [9.734, 2.96, 3.162], [10.261, 4.763, 5.12], [4.105, 10.396, 10.285], [9.376, 0.198, 1.127], [0.11, 7.924, 1.282], [9.038, 0.851, 8.514], [8.471, 2.377, 0.095], [3.625, 4.174, 1.826], [5.121, 8.944, 7.134], [7.47, 3.5, 5.569], [0.035, 8.464, 8.76], [1.906, 6.647, 5.784], [6.431, 10.531, 0.965], [8.014, 6.161, 3.873], [3.77, 1.252, 2.309], [5.675, 9.481, 3.977], [7.656, 9.168, 6.358], [10.286, 9.518, 6.15], [1.622, 5.514, 0.058], [9.093, 6.992, 6.361], [4.621, 6.655, 5.024], [4.661, 5.428, 10.27], [0.403, 5.761, 8.23], [8.506, 8.964, 3.006], [8.439, 7.379, 0.508], [3.17, 8.841, 4.685], [6.07, 1.294, 6.121], [5.777, 3.313, 0.689], [1.183, 2.158, 1.21], [6.401, 3.665, 8.634], [2.773, 7.042, 2.623], [1.62, 10.174, 1.941], [1.381, 0.035, 9.479], [7.856, 5.083, 1.634], [4.237, 9.091, 1.82], [3.896, 3.89, 5.896], [7.98, 9.273, 9.477], [6.631, 5.811, 6.584], [7.155, 6.79, 8.957], [3.894, 6.396, 7.902], [3.769, 1.178, 7.766], [10.537, 8.022, 3.816], [0.004, 5.409, 2.523], [2.216, 9.053, 7.475], [5.949, 6.775, 2.344], [5.805, 8.293, 10.554], [6.962, 1.445, 3.15], [2.271, 8.17, 10.034], [8.922, 1.099, 5.689]], "Si": [[5.14, 9.607, 0.559], [6.85, 5.528, 2.816], [10.235, 4.419, 8.638], [10.366, 0.397, 5.6], [4.351, 4.064, 0.385], [7.329, 7.898, 10.115], [1.533, 9.188, 8.996], [10.623, 4.214, 3.661]], "Sn": [[4.61, 7.767, 3.377], [3.651, 7.733, 6.46], [7.91, 0.516, 10.286], [8.467, 5.145, 5.977], [10.395, 9.729, 2.405], [9.28, 6.934, 2.378]], "Zn": [[6.135, 10.154, 5.772], [8.849, 8.484, 4.98], [7.095, 10.272, 2.813], [0.24, 1.347, 8.504], [2.517, 0.702, 0.456], [9.883, 2.133, 1.363], [8.2, 2.265, 4.283], [2.294, 8.447, 1.29], [1.667, 7.709, 4.087], [3.05, 6.343, 9.622], [2.341, 4.757, 5.419], [5.446, 4.846, 5.388], [2.087, 5.331, 1.995], [3.999, 10.525, 3.718], [8.911, 9.732, 7.736], [1.624, 3.524, 10.544], [4.911, 2.326, 8.942], [4.354, 2.087, 6.068], [4.905, 10.398, 8.42], [5.606, 5.478, 8.382], [6.847, 7.644, 7.17], [2.459, 0.3, 6.652]]}}, "structure_relaxed_by_dft": {"cubic_cell_side_angstrom": 10.666, "positions_angstrom": {"In": [[0.319, 7.417, 6.863], [5.339, 2.545, 2.585], [7.513, 4.182, 10.402], [1.866, 1.706, 3.208], [10.582, 6.79, 10.188], [7.578, 2.146, 7.303]], "O": [[3.042, 1.048, 4.872], [5.964, 4.343, 3.505], [0.163, 0.398, 3.996], [9.468, 4.963, 9.985], [3.488, 2.982, 10.122], [0.735, 1.165, 6.562], [9.089, 3.962, 7.568], [1.55, 3.79, 3.808], [0.547, 3.18, 8.961], [6.396, 0.941, 8.944], [9.719, 2.954, 3.165], [10.25, 4.753, 5.131], [4.095, 10.372, 10.249], [9.352, 0.197, 1.133], [0.117, 7.92, 1.287], [9.032, 0.848, 8.504], [8.453, 2.383, 0.089], [3.623, 4.148, 1.831], [5.115, 8.92, 7.12], [7.44, 3.509, 5.561], [0.024, 8.468, 8.747], [1.903, 6.638, 5.777], [6.414, 10.524, 0.955], [8.004, 6.127, 3.878], [3.754, 1.239, 2.265], [5.675, 9.446, 3.968], [7.65, 9.17, 6.368], [10.28, 9.511, 6.142], [1.62, 5.516, 0.075], [9.078, 6.994, 6.357], [4.616, 6.632, 5.014], [4.657, 5.416, 10.261], [0.408, 5.766, 8.215], [8.485, 8.935, 3.005], [8.43, 7.364, 0.526], [3.166, 8.834, 4.687], [6.059, 1.301, 6.098], [5.779, 3.295, 0.679], [1.174, 2.172, 1.209], [6.391, 3.652, 8.611], [2.774, 7.026, 2.628], [1.619, 10.164, 1.951], [1.379, 0.048, 9.476], [7.856, 5.069, 1.631], [4.226, 9.08, 1.819], [3.89, 3.893, 5.906], [7.969, 9.251, 9.474], [6.622, 5.821, 6.577], [7.151, 6.755, 8.962], [3.88, 6.386, 7.892], [3.752, 1.167, 7.743], [10.515, 8.003, 3.817], [0.003, 5.404, 2.529], [2.211, 9.043, 7.463], [5.949, 6.76, 2.339], [5.794, 8.272, 10.544], [6.947, 1.44, 3.136], [2.255, 8.158, 10.022], [8.896, 1.108, 5.686]], "Si": [[5.126, 9.593, 0.552], [6.841, 5.503, 2.811], [10.225, 4.419, 8.622], [10.342, 0.406, 5.59], [4.349, 4.046, 0.386], [7.32, 7.875, 10.112], [1.527, 9.186, 8.984], [10.61, 4.207, 3.666]], "Sn": [[4.605, 7.743, 3.371], [3.643, 7.714, 6.445], [7.903, 0.519, 10.269], [8.453, 5.147, 5.976], [10.377, 9.714, 2.406], [9.264, 6.918, 2.388]], "Zn": [[6.128, 10.143, 5.754], [8.818, 8.481, 4.979], [7.084, 10.25, 2.8], [0.249, 1.352, 8.482], [2.535, 0.725, 0.452], [9.863, 2.14, 1.354], [8.176, 2.277, 4.271], [2.284, 8.431, 1.297], [1.662, 7.707, 4.087], [3.048, 6.335, 9.613], [2.339, 4.76, 5.416], [5.461, 4.816, 5.381], [2.09, 5.316, 2.012], [3.99, 10.494, 3.678], [8.924, 9.697, 7.75], [1.617, 3.536, 10.53], [4.899, 2.311, 8.924], [4.34, 2.087, 6.05], [4.897, 10.374, 8.395], [5.588, 5.459, 8.351], [6.834, 7.644, 7.174], [2.455, 0.282, 6.61]]}}, "run_times": ["r²SCAN response to a field in our DFT code, 4 runs (99 to 101 atoms): 27 to 30 s each on one H100."]}